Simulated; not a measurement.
{"series": "Mo(CH2CHCH2)Cp(CO)2* → MoCp(CO)2* + CH2CHCH2* (Cp is cyclopentadienyl, C5H5) on Mo(321)", "what_changes": "the layer that covers the face", "about": "These values are gathered from the members' own records, and the series may have further members that aren't given here. A pair of members is compared in the methods that have both. The methods disagree on it if two put it in opposite orders, each by more than any stated margin, and it's otherwise too close to tell if one is within that margin. Signs are counted likewise. A percentage is null where the mean size is within the margin. Agreement between methods doesn't show that they're right.", "quantities": [{"quantity": "the top above the free molecule, in eV", "methods_and_checks": ["Plane-wave PAW DFT. rev-vdW-DF2 made the structures and vibrations, from starts that learned potentials proposed, and r²SCAN+rVV10, optB88-vdW and RPBE are single points on those structures. optB88-vdW is close kin to rev-vdW-DF2, so their agreement shows little. RPBE has no dispersion, so it binds large fragments too weakly, to the slab and to each other. A star marks what is adsorbed. Energies are electronic, with no zero-point energy unless they say so. PET-MAD ran with D3 dispersion. A covered cell keeps its whole layer, and no barrier to getting through that is counted. Against 15 barriers of small molecules on Ru, Rh, Ir and NiAl, derived from measurements (three are those of functionals that match molecular beams, one of them RPBE), the mean absolute error was 0.41 eV (46% of the mean size) in rev-vdW-DF2, 0.50 (55%) in r²SCAN+rVV10, 0.35 (39%) in optB88-vdW and 0.16 (18%) in RPBE. On average rev-vdW-DF2 put the 7 from the gas 0.56 eV (77%) too low, the 5 splittings on the surface 0.29 eV (31%) too low and the 3 recombinations 0.28 eV (22%) too high. In rev-vdW-DF2, 29 differences between them of over 0.2 eV (0.87 on average) were 58% off, and 86% had the right sign. So rev-vdW-DF2 missed our pass mark (0.2 eV and 25%, with differences under 50% off and 85% right in sign). RPBE met it. Trends between faces are barely tested. No measured case had a halogen, a precursor or a large ligand, or was on Mo or a silicide. That check is of clean faces. Among spectators only two values were checked, water's binding among O on Ru and CO's barrier to burning among O on Rh (with 0.44 of a layer, against the measured 0.5), and the mean absolute error was 0.18 eV (20% of the mean size) in rev-vdW-DF2, 0.33 (37%) in r²SCAN+rVV10, 0.18 (21%) in optB88-vdW and 0.27 (30%) in RPBE. These are too few for a pass."], "members": [{"member": "none", "note": "The reactants are still whole on both sides of this saddle, so it only changes how they're bound.", "rev-vdW-DF2": -5.05, "r²SCAN+rVV10": -5.72, "optB88-vdW": -4.58, "RPBE": -1.65}, {"member": "(Cp)*, 3 in the cell, or 1.8 a nm² (Cp is cyclopentadienyl, C5H5)", "note": "Its own record lists doubts.", "rev-vdW-DF2": -4.3, "r²SCAN+rVV10": -4.96, "optB88-vdW": -4.14, "RPBE": -0.71}, {"member": "CH2CHCH2*, 3 in the cell, or 1.8 a nm²", "note": "The saddle's mode hardly changes the reacting Mo–C distance, so it's mainly another motion, such as a turn, a slide or an approach to the slab. Its own record lists doubts. ", "rev-vdW-DF2": -4.16, "r²SCAN+rVV10": -4.78, "optB88-vdW": -3.68}, {"member": "CO*, 11 in the cell, or 6.6 a nm²", "note": "The saddle's mode hardly changes the reacting Mo–C distance, so it's mainly another motion, such as a turn, a slide or an approach to the slab. Its own record lists doubts.", "rev-vdW-DF2": -3.07, "r²SCAN+rVV10": -3.3, "optB88-vdW": -2.92, "RPBE": -0.02}, {"member": "H*, 18 in the cell, or 10.8 a nm²", "note": "Its own record lists doubts.", "rev-vdW-DF2": -2.39, "r²SCAN+rVV10": -2.82, "optB88-vdW": -1.92, "RPBE": 0.44}, {"member": "NH*, 18 in the cell, or 10.8 a nm²", "note": "On the lowest proposed path DFT couldn't converge this step's saddle, so the barrier is only an estimate, which may be too high or too low. Its own record lists doubts.", "r²SCAN+rVV10": 0.43, "optB88-vdW": 0.39, "RPBE": 2.51}, {"member": "O*, 18 in the cell, or 10.8 a nm²", "note": "The reactants are still whole on both sides of this saddle, so it only changes how they're bound. Its own record lists doubts.", "rev-vdW-DF2": 0.81, "r²SCAN+rVV10": 0.7, "optB88-vdW": 0.5, "RPBE": 2.18}]}]}